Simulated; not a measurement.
{"formula": "Ca2Ni7AlP3", "space_group": "I-4m2", "property": "plasma frequency and Fermi velocity", "method": {"name": "r²SCAN", "program": "The DFT code and BoltzTraP2 26.3.1", "known_error": "In our tests on 28 metals, its plasma frequencies missed the measured ones by 13% in the median and were mostly too high, most of all in the magnets Fe and FeSn, at 1.7 and 2.6 times the measured."}, "notes": ["BoltzTraP2 interpolated the bands from 741 irreducible k-points. The sums over the Fermi surface are at 300 K, without spin–orbit coupling. The plasma frequency is Drude's, unscreened. All electrons are taken to have one mean free path λ, which isn't calculated. Correlations that make electrons heavier are left out."], "values": {"plasma_frequency_eV": 3.45, "rms_fermi_velocity_1e5_m_per_s": 3.62, "resistivity_times_mean_free_path_1e-16_ohm_m2": 15.7, "lowest_plasma_frequency_eV": 1.06, "highest_plasma_frequency_eV": 4.16, "resistivity_times_mean_free_path_along_best_axis_1e-16_ohm_m2": 10.9, "resistivity_times_mean_free_path_along_worst_axis_1e-16_ohm_m2": 140}, "structure": {"cell": {"a": 3.869, "c": 23.784}, "sites": [["Ca", "4e", 0, 0, 0.3395], ["Ni", "2a", 0, 0, 0], ["Ni", "4e", 0, 0, 0.2082], ["Ni", "4f", 0, 0.5, 0.0639], ["Ni", "4f", 0, 0.5, 0.5645], ["Al", "2b", 0, 0, 0.5], ["P", "2c", 0, 0.5, 0.25], ["P", "4e", 0, 0, 0.1141]], "relaxed_in": "r²SCAN", "starting_structure": "a calculated one, made by putting other elements into a structure from the Materials Project or the Crystallography Open Database and relaxing it with the learned potential PET-OMat"}, "ground_state": {"method": "r²SCAN", "program": "dft", "energy_above_hull_meV_per_atom": 12, "magnetic_order": "none"}, "notes_on_the_results": {"notes": ["The plasma frequency is 4.16 eV in the ab plane and 1.06 along c, with a root mean square of 3.45. On their own k-mesh, these sums have 0.47 states per eV and atom at the Fermi level.", "The resistivity times λ is 10.9 × 10⁻¹⁶ Ω m² in the ab plane and 140 along c, with a harmonic mean of 15.7."]}, "run_times": {"this_property": ["r²SCAN single point with band energies (13 atoms, 256 k-points, bands at 51 k-points): 35 s on 4 vCPUs (AMD EPYC).", "r²SCAN single point with band energies, 6 runs (13 atoms, 256 k-points): from 17 s (bands at 119 k-points) to 72 s (bands at 741 k-points) on 16 vCPUs (AMD EPYC), summing to 3.6 min.", "BoltzTraP2, band interpolation and Boltzmann transport, 4 runs (13 atoms, 10 bands): from 5 s (51 irreducible k-points) to 9 s (741 irreducible k-points) on 4 vCPUs (AMD EPYC), summing to 24 s.", "Together these used 62 vCPU-minutes."]}}